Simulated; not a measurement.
{"material": "GaN with Ca on 16.7% of the cation sites and Hf on 16.7% of the cation sites, as a (0001) film at -2% biaxial strain", "series": ["GaN with 8 X on cation sites and 8 Hf on cation sites, in a cell of 48 formula units, as a film at -2% strain: the element X changes", "GaN with 8 Ca on cation sites and 8 X on cation sites, in a cell of 48 formula units, as a film at -2% strain: the element X changes", "GaN with n Ca on cation sites and n Hf on cation sites, in a cell of 48 formula units, as a film at -2% strain: the number n changes", "GaN with 8 Ca on cation sites and 8 Hf on cation sites, in a cell of 48 formula units, as a film: the strain changes"], "method": "Plane-wave PAW DFT in our DFT code, with static nuclei, in a neutral periodic cell of 48 formula units, Ga32Ca8Hf8N48. Structures were searched with the learned potential PET-MAD, which also proposed the steps, and relaxed on r²SCAN+rVV10's forces at the k-point (¼, ¼, ¼). Values in r²SCAN, PBEsol and LDA are each relaxed again in that functional, on its own lattice, and HSE06's are single points on the r²SCAN+rVV10 structures. Energies, gaps and charges are taken on four k-points that include Γ, after a search for lower electronic states, which also tries spin in the main method, and in the others if the gap is narrow. A gap is between the last filled and the first empty level there, a defect's included. The smooth cutoff is centred at 570 eV, or 510 eV in HSE06. The film is a bulk cell with no surfaces, whose plane is held at this strain from the same composition's stress-free wurtzite phase (positive is tensile). Its height is free. The cations are in one fixed quasi-random arrangement. Coordinations are Hoppe's effective ones, with their weighted bond lengths. The dopants' and vacancies' sites aren't searched again in the reversed state, so it can differ in energy. Uniform reversal is a climbing elastic band on which the columns of atoms along c are held in step. The atoms are otherwise free. A barrier is its top over the starting state. That top wasn't tested for a second unstable direction, so a lower way may lie beside it. The polarisation is half the charge that a reversal moves along c, by Berry phases. Those phases, and the images' and the reversed state's energies, are at (¼, ¼, ¼). The steepest slope is the field along c at which the band's own path would run downhill throughout. Nothing is relaxed in a field, so it only estimates the intrinsic coercive field. Real films switch by nuclei and moving walls, at lower fields. The free path holds no atoms, and its barrier depends on the cell's size. It was searched with PET-MAD, on which its way between the saddles rests. The other methods have only the saddle that is highest in the main one.", "known_errors": ["The checks against measurements give mean differences, for r²SCAN+rVV10 unless another method is named. Our marks were set beforehand. A value's is in brackets, and changes between compositions or stresses have to be within 50% of their size, with 80% going the right way.", "The polarisation, against the remanent one of AlScN, AlBN, AlYN, AlGdN, GaScN and ZnMgO films: 7% off on 15 values (mark 10%); the changes are 37% off; 6 of 6 go the right way. This met our marks.", "The steepest slope of a uniform reversal's energy against its polarisation, in stress-free cells, against alloy films' coercive fields: 4.0 times as large on 9 values (mark 50%). This missed our marks. In clamped AlScN it's 6 times. Films switch by nuclei and moving walls.", "That slope's relative changes, against those of coercive fields: the changes are 39% off; 12 of 14 go the right way. This met our marks.", "Barriers have no measured values. Other dopants weren't checked, nor the effects of vacancies.", "VASP's r²SCAN+rVV10 differs by 1% on 6 barriers (of 228 meV per formula unit on average).", "In undoped crystals, on 24 barriers (of 409 meV per formula unit on average), the differences from the RPA are 3% for r²SCAN+rVV10, 4% for r²SCAN, 8% for PBEsol, 4% for LDA and 2% for HSE06.", "The free path is searched twice, the second time harder, and the lower sound one is kept. ", "Our DFT code warns that the Berry phases' mesh is coarse, but 2×2×4 k-points changed 7 polarisations by 0.2% at most.", "Another quasi-random arrangement of the dopants changed 12 uniform barriers by 4% on average, and 19 meV per formula unit at most."], "starting_state": {"r²SCAN+rVV10": {"a_A": 3.281, "c_A": 5.39, "c_over_a": 1.643, "mean_u": 0.377, "least_and_most_buckling_of_a_column_A": [0.4, 0.81], "volume_per_cation_site_A3": 25.12, "by_element": {"Ga": {"coordination": 3.9, "bond_A": 1.949, "bader_charge_e": 1.63}, "Ca": {"coordination": 4.0, "bond_A": 2.269, "bader_charge_e": 1.44}, "Hf": {"coordination": 4.0, "bond_A": 2.037, "bader_charge_e": 2.3}, "N": {"coordination": 3.6, "bond_A": 1.98, "bader_charge_e": -1.71}}, "mean_stress_in_the_plane_GPa": -5.4}, "gap_eV": {"r²SCAN+rVV10": 1.74, "HSE06": 2.53}}, "uniform_reversal": {"by the layered hexagonal structure": {"motion": "Each buckled layer flattens, and buckles the other way.", "polarisation_uC_per_cm2": {"r²SCAN+rVV10": 124.3, "r²SCAN": 123.7, "PBEsol": 124.2, "LDA": 126.7}, "steepest_slope_as_a_field_there_and_back_MV_per_cm": {"r²SCAN+rVV10": [32.3, 38.0], "r²SCAN": [33.5, 38.5], "PBEsol": [31.0, 36.5], "LDA": [31.4, 36.8]}, "r²SCAN+rVV10": {"anions'_mean_travel_against_the_cations_A": 1.323, "effective_charge_of_an_anion_over_that_travel_e": -2.95, "images": {"charge_switched_uC_per_cm2": [0.0, 1.5, 7.0, 24.2, 50.0, 77.2, 105.3, 133.2, 153.3, 174.1, 197.2, 221.4, 240.8, 247.3, 248.6], "largest_force_left_eV_per_A": 0.07}}, "top": {"r²SCAN+rVV10": {"a_A": 3.281, "c_A": 5.384, "c_over_a": 1.641, "mean_u": 0.5089, "least_and_most_buckling_of_a_column_A": [-0.07, -0.01], "volume_per_cation_site_A3": 25.09, "by_element": {"Ga": {"coordination": 3.2, "bond_A": 1.859, "bader_charge_e": 1.62}, "Ca": {"coordination": 4.0, "bond_A": 2.235, "bader_charge_e": 1.42}, "Hf": {"coordination": 4.2, "bond_A": 2.055, "bader_charge_e": 2.36}, "N": {"coordination": 3.0, "bond_A": 1.907, "bader_charge_e": -1.71}}, "mean_stress_in_the_plane_GPa": -17.3}, "gap_eV": {"r²SCAN+rVV10": 1.83, "HSE06": 2.58}}}}, "lowest_free_path_found": {"search": "PET-MAD relaxed 10 paths, towards 1 reversed state. The one that was kept, by its r²SCAN+rVV10 top, began as the route by the layered hexagonal structure, taken by single columns. It has 19 high summits in PET-MAD, of which r²SCAN+rVV10 refined 1.", "r²SCAN+rVV10": {"barrier_eV_per_cell": 3.55, "barrier_over_the_lowest_uniform_one": 0.18, "columns_at_the_top": {"under a fifth of the way": 9, "on their way": 1, "over four fifths of the way": 14}}, "top": {"r²SCAN+rVV10": {"a_A": 3.281, "c_A": 5.459, "c_over_a": 1.664, "mean_u": 0.5286, "least_and_most_buckling_of_a_column_A": [-0.82, 0.84], "volume_per_cation_site_A3": 25.44, "by_element": {"Ga": {"coordination": 3.9, "bond_A": 1.945, "bader_charge_e": 1.63}, "Ca": {"coordination": 4.0, "bond_A": 2.275, "bader_charge_e": 1.44}, "Hf": {"coordination": 3.9, "bond_A": 2.038, "bader_charge_e": 2.31}, "N": {"coordination": 3.6, "bond_A": 1.978, "bader_charge_e": -1.72}}, "mean_stress_in_the_plane_GPa": -5.6}, "gap_eV": {"r²SCAN+rVV10": 1.83, "HSE06": 2.65}}}, "r²SCAN+rVV10_structure_at_the_top_by_the_layered_hexagonal_structure": {"cell_A": [[9.842, 0.0, 0.0], [0.0, 11.365, 0.0], [0.0, 0.0, 10.767]], "fractional_positions": {"Ga": "0.9988 0.0156 0.9867; 0.1558 0.2537 0.9565; 0.9994 0.1568 0.2472; 0.9831 0.9962 0.4462; 0.1570 0.2568 0.4716; 0.9844 0.1678 0.6765; 0.1497 0.4199 0.7034; 0.0088 0.6825 0.1885; 0.1585 0.9173 0.2394; 0.9860 0.5028 0.4585; 0.0087 0.6680 0.7497; 0.1646 0.9323 0.7074; 0.3306 0.1660 0.2202; 0.4972 0.4009 0.2261; 0.5153 0.2523 0.4861; 0.3292 0.4916 0.9711; 0.5009 0.7131 0.9770; 0.4960 0.9224 0.2357; 0.5209 0.7491 0.4541; 0.5102 0.9131 0.6673; 0.8302 0.2392 0.9742; 0.6627 0.1558 0.1848; 0.6733 0.0003 0.4675; 0.8241 0.2450 0.4454; 0.6769 0.1585 0.7407; 0.8417 0.4123 0.7180; 0.6716 0.5031 0.9500; 0.8280 0.9270 0.1702; 0.6813 0.5025 0.4856; 0.8352 0.7544 0.4683; 0.7025 0.6803 0.7190; 0.8431 0.9284 0.7568", "Ca": "0.1620 0.4116 0.2262; 0.3268 0.0081 0.9749; 0.3291 0.0176 0.4604; 0.3249 0.1765 0.7130; 0.5094 0.4235 0.7158; 0.3653 0.6757 0.7386; 0.6212 0.9724 0.9478; 0.8508 0.7565 0.9674", "Hf": "0.9985 0.4963 0.9717; 0.2087 0.7698 0.9433; 0.1628 0.7490 0.5067; 0.5048 0.2606 0.9557; 0.3393 0.6626 0.2399; 0.3352 0.4902 0.4790; 0.8234 0.4087 0.2076; 0.6789 0.6667 0.2195", "N": "0.9893 0.9962 0.2295; 0.1657 0.2243 0.2642; 0.9885 0.1621 0.4675; 0.1432 0.4233 0.4466; 0.0010 0.0093 0.7136; 0.1301 0.2655 0.6740; 0.9986 0.1759 0.9663; 0.1715 0.4116 0.9921; 0.9757 0.5224 0.1769; 0.1639 0.7508 0.2442; 0.9859 0.6598 0.4947; 0.1422 0.9105 0.4472; 0.9962 0.4998 0.7614; 0.1627 0.7630 0.7136; 0.0448 0.6635 0.9530; 0.1393 0.9142 0.0099; 0.3313 0.9998 0.2283; 0.4943 0.2439 0.1838; 0.3394 0.2110 0.4878; 0.5272 0.4155 0.4997; 0.3400 0.9821 0.7081; 0.5251 0.2411 0.7679; 0.3212 0.1941 0.9528; 0.4994 0.4377 0.9459; 0.3565 0.4904 0.2804; 0.5096 0.7614 0.2605; 0.3439 0.6717 0.4537; 0.5168 0.9120 0.4822; 0.3055 0.4993 0.6774; 0.5484 0.7522 0.6833; 0.3348 0.6404 0.0359; 0.4194 0.8439 0.9316; 0.6558 0.9924 0.1991; 0.8306 0.2316 0.2277; 0.6622 0.1616 0.4433; 0.8315 0.4128 0.4364; 0.6721 0.9971 0.7244; 0.8249 0.2528 0.7030; 0.6714 0.1612 0.9921; 0.8158 0.4035 0.9998; 0.6497 0.4896 0.2104; 0.8475 0.7636 0.1967; 0.6849 0.6582 0.4308; 0.8272 0.9127 0.4665; 0.7033 0.5192 0.7356; 0.8565 0.7636 0.7457; 0.6656 0.6554 0.0140; 0.8350 0.9446 0.9710"}}, "run_times": ["one route's r²SCAN+rVV10 relaxations and elastic bands in our DFT code, with starts and steps from PET-MAD (96 atoms): 1,422 s on 8 vCPUs (AMD EPYC 9755).", "a search for paths with PET-MAD, and its r²SCAN+rVV10 saddles in our DFT code, 2 runs (96 atoms): 3,100 to 8,068 s each on 16 vCPUs (AMD EPYC 9755).", "r²SCAN+rVV10 single points in our DFT code, with a search for lower electronic states and Bader charges (96 atoms): 1,118 s on 8 vCPUs (AMD EPYC 9755).", "the phases, bands and saddle relaxed again in r²SCAN, in our DFT code, with steps from PET-MAD (96 atoms): 826 s on 8 vCPUs (AMD EPYC 9755).", "r²SCAN single points in our DFT code, with a search for lower electronic states (96 atoms): 570 s on 8 vCPUs (AMD EPYC 9755).", "the phases, bands and saddle relaxed again in PBEsol, in our DFT code, with steps from PET-MAD (96 atoms): 563 s on 8 vCPUs (AMD EPYC 9755).", "PBEsol single points in our DFT code, with a search for lower electronic states (96 atoms): 97 s on 8 vCPUs (AMD EPYC 9755).", "the phases, bands and saddle relaxed again in LDA, in our DFT code, with steps from PET-MAD (96 atoms): 771 s on 8 vCPUs (AMD EPYC 9755).", "LDA single points in our DFT code, with a search for lower electronic states (96 atoms): 75 s on 8 vCPUs (AMD EPYC 9755).", "HSE06 single points in our DFT code, with a search for lower electronic states (96 atoms): 36 s on one H100.", "r²SCAN+rVV10 single points in our DFT code, with a search for lower electronic states and Berry phases (96 atoms): 893 s on 8 vCPUs (AMD EPYC 9755).", "r²SCAN single points in our DFT code, with a search for lower electronic states and Berry phases (96 atoms): 840 s on 8 vCPUs (AMD EPYC 9755).", "PBEsol single points in our DFT code, with a search for lower electronic states and Berry phases (96 atoms): 219 s on 8 vCPUs (AMD EPYC 9755).", "LDA single points in our DFT code, with a search for lower electronic states and Berry phases (96 atoms): 201 s on 8 vCPUs (AMD EPYC 9755)."]}